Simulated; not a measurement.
{"formula": "K2LiCoCl6", "space_group": "P-3m1", "property": "spin–orbit splittings at the band edges", "method": {"name": "r²SCAN with spin–orbit coupling", "program": "dft", "known_error": "In our tests on 11 semiconductors with no atom heavier than tellurium, r²SCAN's split-off energies were typically 5% under the measured ones (in Carrier and Wei, arXiv:cond-mat/0403409), while its gaps are usually too narrow, and its spin splittings have had only one test against measurement (Sakano et al., arXiv:1205.3005)."}, "notes": ["The bands, and so the gap, were made self-consistent with spin–orbit coupling, with no atom moved.", "The crystal has an inversion, which with time reversal keeps every level twofold, so no band's spins are split.", "The remaining notes are on the crystal's structure and ground state.", "In a compound of low-spin Fe, Co or Ni without moments, the gap in r²SCAN+U+rVV10 can be too wide as well as too narrow."], "structure": {"cell": {"a": 6.694, "c": 5.875}, "sites": [["K", "2d", "1/3", "2/3", 0.2834], ["Li", "1a", 0, 0, 0], ["Co", "1b", 0, 0, 0.5], ["Cl", "6i", 0.1592, 0.8408, 0.7242]], "relaxed_in": "r²SCAN+U+rVV10 (U = 2.3 eV on Co)", "starting_structure": "a calculated one, made by putting other elements into a structure from the Materials Project or the Crystallography Open Database and relaxing it with the learned potential PET-OMat"}, "values": {"r²SCAN_gap_without_the_coupling_eV": 1.84, "r²SCAN_gap_with_the_coupling_eV": 1.83, "valence_top_at": "M", "conduction_bottom_at": "L", "valence_spin_splitting_meV": 0, "valence_spin_splitting_coefficient_α_eV_Å": 0, "conduction_spin_splitting_meV": 0, "conduction_spin_splitting_coefficient_α_eV_Å": 0}, "ground_state": {"method": "r²SCAN+U+rVV10", "program": "dft", "energy_above_hull_meV_per_atom": 38, "magnetic_order": "none"}, "notes_on_the_results": {"notes": ["Without the coupling, neither edge is a threefold level that lies clear of the other bands, so no split-off energy is given."]}, "run_times": {"this_property": ["r²SCAN single point, 2 runs (10 atoms): 9 s (48 k-points) and 15 s (180 k-points) on 4 vCPUs (Intel Xeon).", "r²SCAN single point with band energies, 3 runs (10 atoms, 48 k-points): from 14 s (bands at 15 k-points) to 21 s (bands at 53 k-points) on 4 vCPUs (Intel Xeon), summing to 50 s.", "r²SCAN+SOC single point with band energies (10 atoms, 48 k-points, with a search for the band edges over many further k-points): 9 s on 16 vCPUs (Intel Xeon).", "Together these used 7.3 vCPU-minutes."]}}